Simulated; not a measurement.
{"material": "amorphous Si₅₈N₃₀H₁₂ at 2.165 g/cm³", "nominal_atomic_percent": {"H": 12.0, "N": 30.0, "Si": 58.0}, "how_its_cells_were_made": "Learned potentials (NEPs) cooled 6 melts of about 110 atoms (starting temperature 3400 to 3900 K) at 7.4 to 140 K/ps, at the stated density. Of several coolings of each, the amorphous one of lowest energy was annealed by the learned potential PET-MAD. The amorphous ones were 6 from NEP89. VASP, in r²SCAN+rVV10 without spin, then relaxed each glass's atoms at 0 K. Springs hindered gas molecules from forming while it was hot. The density is an input. So fast a quench leaves far more dangling bonds than a real film has, and the composition may really crystallise or unmix.", "cell": "Number 5 of 6. One cell's values scatter about the glass's.", "atoms_in_the_cell": {"H": 14, "N": 32, "Si": 63}, "structure": {"method": "A learned potential's quench, last relaxed in r²SCAN+rVV10 by our DFT code.", "cubic_cell_side_angstrom": 11.962, "positions_angstrom": {"H": [[11.83, 3.98, 1.16], [7.06, 1.71, 0.99], [4.99, 10.74, 4.76], [9.41, 3.18, 0.52], [9.91, 2.49, 4.32], [9.37, 11.9, 1.99], [1.55, 9.54, 1.28], [2.05, 7.63, 2.68], [0.68, 0.59, 1.42], [3.68, 0.8, 11.01], [7.59, 3.78, 6.6], [4.43, 6.19, 11.73], [3.19, 10.94, 0.23], [8.79, 5.24, 2.95]], "N": [[0.71, 4.45, 1.46], [2.04, 6.63, 2.53], [10.01, 11.63, 11.03], [2.31, 2.21, 3.29], [10.24, 6.34, 7.92], [11.28, 6.08, 3.19], [11.04, 4.46, 5.79], [4.45, 9.95, 2.3], [4.59, 8.82, 11.64], [8.77, 11.17, 1.61], [2.44, 5.33, 11.28], [6.27, 11.9, 2.8], [4.44, 1.86, 1.41], [0.18, 6.94, 0.49], [10.13, 7.58, 10.6], [5.41, 8.16, 4.53], [5.7, 11.59, 0.09], [4.61, 3.43, 4.24], [0.13, 11.9, 0.88], [3.42, 4.4, 1.78], [6.81, 6.95, 0.3], [2.0, 8.08, 10.52], [4.72, 7.2, 2.04], [4.43, 3.3, 10.74], [10.91, 9.46, 0.64], [0.67, 10.6, 10.78], [7.0, 9.01, 2.26], [9.38, 7.33, 1.44], [2.0, 2.62, 11.77], [8.32, 9.23, 11.69], [0.23, 5.99, 9.85], [11.84, 8.6, 8.71]], "Si": [[3.63, 5.95, 2.61], [7.57, 10.66, 2.75], [2.47, 9.25, 5.97], [8.91, 1.03, 8.0], [5.37, 8.56, 2.85], [10.54, 4.66, 7.48], [7.86, 8.12, 1.02], [9.64, 7.62, 6.86], [11.04, 1.01, 6.97], [4.24, 2.2, 5.53], [5.13, 7.3, 0.38], [11.07, 7.11, 9.26], [3.03, 9.9, 8.34], [0.09, 5.42, 4.67], [3.7, 8.41, 10.15], [5.92, 0.85, 1.35], [1.72, 11.42, 5.56], [11.63, 8.76, 6.98], [2.86, 0.2, 7.6], [7.61, 4.09, 9.87], [9.51, 10.42, 0.23], [4.95, 1.49, 7.68], [11.29, 10.9, 5.85], [8.1, 8.88, 8.08], [1.24, 3.22, 4.36], [7.1, 6.42, 10.57], [4.53, 8.35, 6.02], [11.07, 2.73, 5.23], [5.85, 11.36, 8.28], [3.66, 2.07, 11.74], [6.41, 0.23, 10.52], [3.0, 0.77, 4.13], [10.65, 7.79, 0.3], [1.16, 7.23, 5.84], [0.38, 4.44, 9.09], [3.23, 6.24, 6.46], [3.79, 2.97, 2.68], [8.56, 8.24, 10.26], [8.65, 7.68, 4.78], [8.8, 0.75, 10.37], [5.72, 2.53, 9.79], [5.08, 6.6, 9.38], [8.69, 10.18, 4.9], [2.53, 4.6, 8.02], [0.71, 2.36, 10.48], [1.13, 9.39, 9.64], [4.72, 11.29, 3.4], [4.5, 10.32, 0.55], [2.2, 2.89, 6.53], [0.47, 10.24, 0.55], [8.49, 3.44, 7.76], [11.73, 0.14, 11.14], [9.6, 6.49, 2.95], [9.33, 2.92, 10.99], [3.66, 4.74, 10.07], [1.27, 6.6, 11.07], [2.13, 4.18, 0.58], [6.15, 7.57, 7.47], [7.86, 10.97, 7.05], [1.07, 1.52, 8.16], [6.43, 6.8, 5.15], [0.51, 6.08, 1.95], [4.57, 5.18, 4.62]]}}, "density": {"method": "It's an input.", "g_per_cm3": 2.17}, "pressure": {"method": "The static pressure at that density, in r²SCAN+rVV10 by our DFT code.", "known_error": "It was within 1.5 GPa of VASP's in 19 films. It depends on the quench, and isn't a prediction of a deposited film's stress.", "gpa": -3.5}, "thermal_conductivity": {"method": "Calculated by the harmonic theory of Allen and Feldman, in r²SCAN+rVV10 without spin, by our plane-wave PAW DFT code. That relaxed the cell's atoms again at its volume, to 0.003 eV/Å, and found its force constants by perturbation theory, at 500 eV and the k-point (¼, ¼, ¼). They were interpolated to 4×4×4 wavevectors. The long-ranged forces of the Born charges are left out in this cell, where the filled and empty levels at that k-point, which may be a defect's, lie within 0.5 eV, and the levels there are smeared by 0.05 eV. A mode's diffusivity sums its couplings to the others by the heat flux, and we gave that sum's delta function a Gaussian's standard deviation of 1.3 meV, which is four spacings of the lower half of the modes. The modes have Bose–Einstein statistics, and the structure is frozen at every temperature. Anharmonicity, the long free paths of sound waves, any electrons' heat and a film's interfaces are left out.", "known_error": "It failed its check, and can read far too low. For 17 films of silicon nitride, silicon and carbon at room temperature, it gave a median 0.7 of the measured value, and 0.4 to 1.0 for eight in ten. It told them apart no better than one constant does. Hydrogenated silicon came out at a third of the measured value, and a bulk diamond-like carbon at under a tenth. Three carbon films read 0.8 to 1.5 at room temperature, and 0.4 to 0.9 at 100 K.", "cautions": ["Some of these results are doubtful; see the notes after them."], "at_300_k_w_per_m_k": 0.649, "along_x_y_and_z_at_300_k_w_per_m_k": [0.623, 0.653, 0.672], "by_temperature_w_per_m_k": {"100 K": 0.341, "150 K": 0.474, "200 K": 0.558, "250 K": 0.613, "300 K": 0.649, "400 K": 0.693, "500 K": 0.717, "600 K": 0.731}, "notes_on_the_results": {"cautions": ["In this cell, halving or doubling the Gaussian changes the value at 100 K by 10%."]}}, "run_times": ["r²SCAN+rVV10 relaxation, perturbation theory and Allen–Feldman sums in our DFT code (109 atoms): 798 s on 16 vCPUs (AMD EPYC)."]}